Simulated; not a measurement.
{"formula": "YbNiSi2", "space_group": "Cmcm", "property": "shifts of the vibrations at Γ with pressure", "method": {"name": "harmonic modes at Γ, from force constants by perturbation theory in r²SCAN, in cells with 2% less and more volume, with the shape and atoms relaxed", "program": "The DFT code, with our own scripts for the modes and their slopes", "known_error": "In our only test on a metal, Sb, the slope was nearly twice the measured one, while in 14 insulators without moments, half of 62 measured slopes, all under 10 cm⁻¹ per GPa, were met within 0.4."}, "notes": ["A Grüneisen parameter is −d ln ν/d ln V, and a slope is that times the frequency over the bulk modulus, both at zero pressure and 0 K.", "In our tests, two codes' Grüneisen parameters differed by up to 0.15 for lines above 170 cm⁻¹, and mostly by up to 0.4 for those from 90 to 150, and none under 90 was compared. For a line near 90 cm⁻¹ that pressure softens fast, they were −5.9 and −4.4.", "In our tests on 20 non-magnetic metals in r²SCAN, 1.5 times the k-points along each axis changed the highest line's Grüneisen parameter by 3% or less in 18, and by 10 and 14% in the other two.", "The k-points can move a metal's low modes far: in our tests a denser mesh raised one by half in one metal, and made a large imaginary one real in another.", "The values leave out spin–orbit coupling.", "The remaining notes are on the crystal's structure and ground state.", "r²SCAN binds trivalent Yb too weakly, by about 0.6 eV for each Yb atom beyond its usual error, and divalent YbCl₂ by 0.4, in our tests against measurement. It also puts Yb's filled 4f levels too high, which narrows the gap of a compound of divalent Yb or closes it."], "caution": "Some of these results are doubtful; see the notes after them.", "values": {"highest_mode_slope_cm-1_per_GPa": 5.7, "highest_mode_gruneisen_parameter": 1.5, "least_gruneisen_parameter_of_modes_from_50_cm-1": 0.7, "modes": [{"frequency_cm-1": 90, "symmetry": "B1g", "allowed_in": "Raman", "gruneisen_parameter": 1.9, "slope_cm-1_per_GPa": 1.5, "kinetic_energy_and_motion": "Yb 91%"}, {"frequency_cm-1": 97, "symmetry": "B3g", "allowed_in": "Raman", "gruneisen_parameter": 1.8, "slope_cm-1_per_GPa": 1.5, "kinetic_energy_and_motion": "Yb 99%"}, {"frequency_cm-1": 99, "symmetry": "Ag", "allowed_in": "Raman", "gruneisen_parameter": 1.9, "slope_cm-1_per_GPa": 1.6, "kinetic_energy_and_motion": "Yb 100%"}, {"frequency_cm-1": 123, "symmetry": "B1g", "allowed_in": "Raman", "gruneisen_parameter": 1.8, "slope_cm-1_per_GPa": 2.0, "kinetic_energy_and_motion": "Ni 70%, Si 28%; stretches Si–Si"}, {"frequency_cm-1": 125, "symmetry": "B3u", "allowed_in": "infrared", "gruneisen_parameter": 1.4, "slope_cm-1_per_GPa": 1.5, "kinetic_energy_and_motion": "Ni 49%, Yb 27%, Si 24%"}, {"frequency_cm-1": 127, "symmetry": "B1u", "allowed_in": "infrared", "gruneisen_parameter": 1.2, "slope_cm-1_per_GPa": 1.3, "kinetic_energy_and_motion": "Ni 50%, Yb 26%, Si 24%"}, {"frequency_cm-1": 139, "symmetry": "B2u", "allowed_in": "infrared", "gruneisen_parameter": 1.7, "slope_cm-1_per_GPa": 2.1, "kinetic_energy_and_motion": "Ni 40%, Yb 39%, Si 20%"}, {"frequency_cm-1": 142, "symmetry": "B3g", "allowed_in": "Raman", "gruneisen_parameter": 0.7, "slope_cm-1_per_GPa": 0.9, "kinetic_energy_and_motion": "Ni 75%, Si 25%"}, {"frequency_cm-1": 204, "symmetry": "B1u", "allowed_in": "infrared", "gruneisen_parameter": 1.44, "slope_cm-1_per_GPa": 2.6, "kinetic_energy_and_motion": "Si 87%"}, {"frequency_cm-1": 208, "symmetry": "B1g", "allowed_in": "Raman", "gruneisen_parameter": 0.81, "slope_cm-1_per_GPa": 1.5, "kinetic_energy_and_motion": "Si 94%"}, {"frequency_cm-1": 217, "symmetry": "B3u", "allowed_in": "infrared", "gruneisen_parameter": 1.46, "slope_cm-1_per_GPa": 2.8, "kinetic_energy_and_motion": "Si 87%"}, {"frequency_cm-1": 239, "symmetry": "Ag", "allowed_in": "Raman", "gruneisen_parameter": 1.41, "slope_cm-1_per_GPa": 2.9, "kinetic_energy_and_motion": "Ni 92%"}, {"frequency_cm-1": 303, "symmetry": "Ag", "allowed_in": "Raman", "gruneisen_parameter": 1.27, "slope_cm-1_per_GPa": 3.4, "kinetic_energy_and_motion": "Si 100%; stretches Ni–Si"}, {"frequency_cm-1": 308, "symmetry": "B2u", "allowed_in": "infrared", "gruneisen_parameter": 1.47, "slope_cm-1_per_GPa": 4.0, "kinetic_energy_and_motion": "Si 100%; stretches Ni–Si"}, {"frequency_cm-1": 309, "symmetry": "B3u", "allowed_in": "infrared", "gruneisen_parameter": 2.0, "slope_cm-1_per_GPa": 5.4, "kinetic_energy_and_motion": "Si 69%, Ni 31%; stretches Ni–Si"}, {"frequency_cm-1": 333, "symmetry": "B1u", "allowed_in": "infrared", "gruneisen_parameter": 1.23, "slope_cm-1_per_GPa": 3.6, "kinetic_energy_and_motion": "Si 70%, Ni 30%; stretches Ni–Si"}, {"frequency_cm-1": 342, "symmetry": "B1g", "allowed_in": "Raman", "gruneisen_parameter": 2.26, "slope_cm-1_per_GPa": 6.8, "kinetic_energy_and_motion": "Si 72%, Ni 27%; stretches Si–Si and Ni–Si"}, {"frequency_cm-1": 357, "symmetry": "B2u", "allowed_in": "infrared", "gruneisen_parameter": 1.67, "slope_cm-1_per_GPa": 5.2, "kinetic_energy_and_motion": "Si 60%, Ni 39%; stretches Ni–Si"}, {"frequency_cm-1": 366, "symmetry": "B3g", "allowed_in": "Raman", "gruneisen_parameter": 1.53, "slope_cm-1_per_GPa": 4.9, "kinetic_energy_and_motion": "Si 75%, Ni 24%; stretches Si–Si and Ni–Si"}, {"frequency_cm-1": 416, "symmetry": "B3g", "allowed_in": "Raman", "gruneisen_parameter": 1.9, "slope_cm-1_per_GPa": 6.9, "kinetic_energy_and_motion": "Si 100%; stretches Si–Si"}, {"frequency_cm-1": 437, "symmetry": "Ag", "allowed_in": "Raman", "gruneisen_parameter": 1.5, "slope_cm-1_per_GPa": 5.7, "kinetic_energy_and_motion": "Si 92%; stretches Ni–Si and Si–Si"}], "bulk_modulus_GPa": 114, "percent_change_of_axes_for_1_percent_of_volume": {"a": 0.44, "b": 0.29, "c": 0.27}}, "structure": {"cell": {"a": 3.994, "b": 16.379, "c": 3.91}, "sites": [["Yb", "4c", 0, 0.1072, 0.25], ["Ni", "4c", 0, 0.3223, 0.25], ["Si", "4c", 0, 0.459, 0.25], ["Si", "4c", 0, 0.7506, 0.25]], "relaxed_in": "r²SCAN", "starting_structure": "a calculated one from the Materials Project"}, "ground_state": {"method": "r²SCAN", "program": "dft", "energy_above_hull_meV_per_atom": 0, "magnetic_order": "none"}, "notes_on_the_results": {"notes": ["If it's really a metal, free electrons largely hide the infrared lines.", "A separate calculation of its harmonic spectrum, by frozen waves, found no imaginary mode at its own wavevectors.", "The remaining notes are on the crystal's structure and ground state.", "Spin–orbit coupling takes the ground state's density of states at the Fermi level from 0.59 to 1.02 per eV per atom. So large a change may come from a sharp peak, and is then unreliable."]}, "run_times": {"this_property": ["r²SCAN relaxation in a fixed cell, 6 runs (8 atoms, 720 k-points): from 16 s to 39 s (both of those: 4 steps) on 16 vCPUs (Intel Xeon), summing to 2.6 min.", "r²SCAN DFPT Γ-point phonons with their ground state, 3 runs (8 atoms, 720 k-points): 22 to 33 min each on 16 vCPUs (Intel Xeon), summing to 79 min.", "Together these used 22 vCPU-hours."]}}